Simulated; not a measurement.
{"material": "amorphous Sn₀.₈Al₀.₂O₁.₉ on 4H-SiC", "family": "amorphous insulators on GaN and silicon carbide", "design": {"channel": "4H-SiC", "host": "Sn", "guest": "Al", "share": 0.2, "nitrogen": 0}, "what": "one cell of amorphous Sn₀.₈Al₀.₂O₁.₉", "formula": "Al8Sn32O76", "method": "Quenched from the melt with the learned potential PET-MAD, which also gave the vibrations, and relaxed with its cell in r²SCAN (our DFT code). The gap with vibrations is from one snapshot, so its difference from the gap at rest is noisy. A gap is at Γ. It passes over one filled level for every 20 anions, and up to as many empty ones that are spread over fewer than ten atoms. The optical permittivity is from r²SCAN in VASP.", "check_against_measurements": {"summary": "Barriers for holes were compared with 18 photoemission values from three groups, mostly of simple oxides on GaN. A change of insulator within one group's values was 0.63 eV off, against 1.03 eV for predicting no change, but among the metal oxides alone it was hardly better than predicting no change. Barriers for electrons failed the same check (1.6 eV off, no better than no change), and oxynitrides, the interface's own dipole and the other properties are unchecked.", "properties": {"barrier for holes": {"bar": "missed, with an error in a change of 0.63 eV, where 0.5 was allowed and predicting no change gives 1.03", "least_change_taken_as_resolved": "0.65 eV"}}, "failed": {"barrier for electrons": "an error in a change of 1.63 eV, against a bar of 0.50 and 1.60 for predicting no change"}}, "known_limit": "Against 12 measured cases on GaN and SiC, ten of this method's conduction edges were within about 0.8 eV, as often high as low. MgO's was about 3 eV too low, and that of an oxide of Al and Ti 1.5 eV too high. So a change in the barrier for electrons between insulators was no better than predicting none.", "caveats": ["By our own rule, a cell is partly crystallised if its cations' strongest Bragg peak is over half a perfect crystal's. Glassy ones have 0.15 to 0.4 of it, and some lie between.", "The hybrid's gaps of these glasses can miss those of real films by about 2 eV either way. Silica's is 9.9 eV against a measured 8.9 (Afanas'ev and Stesmans, 2000), and MgO's barriers on GaN are 2.3 eV for holes and 0.1 for electrons, against a measured 1.2 and 2.8 (Supardan and colleagues, 2019)."], "quench_ps": 15.0, "partly_crystallised": false, "density_g_cm3": 5.831, "optical_permittivity_zz": 4.022, "gap_ev": {"r2scan": 1.404, "hse06": 2.413, "dielectric_dependent_pbe0": 3.134, "dielectric_dependent_pbe0_with_vibrations": 2.832}, "cations": {"Al": {"anions_around": 4.75, "median_bond_angstrom": 1.843}, "Sn": {"anions_around": 5.719, "median_bond_angstrom": 2.071}}, "largest_force_left_ev_angstrom": 0.029, "structure_from_learned_potential": {"lattice_angstrom": [[11.455, 0.0, 0.0], [0.0, 11.455, 0.0], [0.0, 0.0, 11.455]], "sites_fractional": [["O", 0.8779, 0.0114, 0.4073], ["O", 0.6324, 0.7561, 0.9745], ["O", 0.7565, 0.2909, 0.7835], ["O", 0.3836, 0.3559, 0.862], ["O", 0.5118, 0.6398, 0.6137], ["O", 0.5192, 0.1822, 0.6673], ["O", 0.0687, 0.6218, 0.6592], ["Sn", 0.5904, 0.6021, 0.9019], ["O", 0.5886, 0.9154, 0.2631], ["O", 0.2804, 0.9484, 0.2399], ["O", 0.4215, 0.6372, 0.9115], ["O", 0.7477, 0.1942, 0.536], ["O", 0.1551, 0.3182, 0.0262], ["O", 0.1295, 0.9641, 0.4332], ["Sn", 0.2314, 0.4197, 0.8957], ["O", 0.43, 0.3111, 0.1281], ["Sn", 0.6776, 0.3253, 0.4348], ["Sn", 0.1444, 0.8917, 0.1439], ["O", 0.9047, 0.4143, 0.9614], ["O", 0.4407, 0.9337, 0.8733], ["O", 0.4465, 0.8201, 0.4034], ["Sn", 0.0085, 0.3873, 0.4045], ["Sn", 0.0666, 0.6893, 0.9786], ["Sn", 0.4087, 0.0054, 0.0358], ["Sn", 0.5562, 0.2215, 0.2235], ["O", 0.422, 0.1506, 0.9316], ["Sn", 0.3658, 0.6634, 0.0752], ["O", 0.646, 0.5981, 0.3796], ["O", 0.2823, 0.4973, 0.056], ["Al", 0.8797, 0.9133, 0.7662], ["Sn", 0.4709, 0.4757, 0.6606], ["Sn", 0.3899, 0.072, 0.7703], ["O", 0.6115, 0.9722, 0.0339], ["O", 0.3055, 0.1995, 0.6773], ["O", 0.0329, 0.9041, 0.7589], ["O", 0.1337, 0.3944, 0.526], ["Al", 0.4341, 0.9469, 0.3022], ["O", 0.8225, 0.7667, 0.3725], ["O", 0.4565, 0.6004, 0.2034], ["O", 0.3062, 0.4113, 0.3284], ["Sn", 0.9124, 0.1237, 0.547], ["O", 0.0718, 0.4116, 0.2451], ["Al", 0.0983, 0.6454, 0.5082], ["O", 0.2388, 0.5994, 0.4886], ["O", 0.9743, 0.2124, 0.3994], ["Al", 0.7204, 0.4402, 0.7237], ["O", 0.9624, 0.2647, 0.6453], ["O", 0.9967, 0.5687, 0.4204], ["O", 0.6633, 0.7193, 0.1925], ["Sn", 0.6191, 0.8985, 0.8689], ["Sn", 0.2221, 0.6583, 0.7418], ["Sn", 0.067, 0.1754, 0.0763], ["Al", 0.5994, 0.8379, 0.1177], ["O", 0.2268, 0.9975, 0.7683], ["O", 0.9282, 0.6971, 0.8777], ["O", 0.2107, 0.7333, 0.0926], ["O", 0.8768, 0.4629, 0.7291], ["Sn", 0.6882, 0.1558, 0.6957], ["O", 0.2061, 0.2003, 0.2043], ["O", 0.8191, 0.0301, 0.1385], ["Sn", 0.8748, 0.1289, 0.2656], ["Sn", 0.5094, 0.317, 0.9696], ["O", 0.5784, 0.8061, 0.7321], ["O", 0.7936, 0.619, 0.5731], ["O", 0.704, 0.603, 0.7672], ["O", 0.379, 0.0559, 0.4023], ["Sn", 0.1485, 0.9234, 0.6157], ["Al", 0.1453, 0.9201, 0.8788], ["O", 0.575, 0.4389, 0.8053], ["O", 0.3088, 0.5124, 0.7268], ["O", 0.0467, 0.8719, 0.9981], ["O", 0.4571, 0.0775, 0.1904], ["O", 0.6424, 0.0829, 0.8444], ["Sn", 0.6214, 0.5437, 0.2033], ["O", 0.4211, 0.9858, 0.6183], ["Al", 0.6829, 0.7183, 0.6438], ["O", 0.8341, 0.4108, 0.4334], ["Sn", 0.6301, 0.7776, 0.3619], ["O", 0.2304, 0.2047, 0.4685], ["O", 0.5304, 0.2255, 0.409], ["Sn", 0.257, 0.3706, 0.1763], ["O", 0.0423, 0.7918, 0.5254], ["O", 0.635, 0.4088, 0.5916], ["O", 0.798, 0.937, 0.8946], ["O", 0.9309, 0.2584, 0.1559], ["O", 0.0495, 0.047, 0.2017], ["Sn", 0.4565, 0.817, 0.5821], ["O", 0.072, 0.083, 0.6112], ["O", 0.6349, 0.8173, 0.5293], ["Sn", 0.758, 0.0878, 0.9907], ["O", 0.2241, 0.0013, 0.0092], ["Sn", 0.9709, 0.8646, 0.3834], ["O", 0.7211, 0.2018, 0.3003], ["O", 0.641, 0.2248, 0.051], ["O", 0.8169, 0.7945, 0.6955], ["O", 0.1181, 0.3214, 0.7937], ["O", 0.6045, 0.4809, 0.0303], ["Sn", 0.4041, 0.1867, 0.5229], ["Sn", 0.9024, 0.6364, 0.7223], ["Sn", 0.214, 0.0854, 0.3385], ["Sn", 0.9387, 0.4481, 0.1252], ["O", 0.9401, 0.1611, 0.9335], ["Al", 0.273, 0.4545, 0.4659], ["O", 0.6023, 0.3878, 0.2825], ["O", 0.1978, 0.7734, 0.8661], ["O", 0.0459, 0.8001, 0.2499], ["O", 0.1365, 0.5601, 0.8726], ["O", 0.8063, 0.5149, 0.2238], ["O", 0.0117, 0.5993, 0.1096], ["Sn", 0.144, 0.2469, 0.6307], ["Sn", 0.9359, 0.3183, 0.822], ["O", 0.8287, 0.0391, 0.6796], ["O", 0.2751, 0.7912, 0.6305], ["Sn", 0.8218, 0.5903, 0.4001], ["O", 0.3875, 0.3803, 0.5437], ["O", 0.4385, 0.8368, 0.1037]]}, "structure_after_r2scan": {"lattice_angstrom": [[11.104, 0.091, -0.079], [0.091, 11.55, -0.151], [-0.079, -0.151, 11.617]], "sites_fractional": [["O", 0.8786, 0.0126, 0.4039], ["O", 0.6334, 0.7557, 0.9684], ["O", 0.7525, 0.2926, 0.7793], ["O", 0.388, 0.3633, 0.8693], ["O", 0.5159, 0.6452, 0.6042], ["O", 0.5201, 0.136, 0.6522], ["O", 0.074, 0.6254, 0.6645], ["Sn", 0.5911, 0.5985, 0.902], ["O", 0.5907, 0.9141, 0.2594], ["O", 0.2786, 0.9491, 0.2386], ["O", 0.4157, 0.6375, 0.9134], ["O", 0.7463, 0.1961, 0.5379], ["O", 0.1533, 0.3172, 0.0304], ["O", 0.1326, 0.9643, 0.4332], ["Sn", 0.2285, 0.4185, 0.9078], ["O", 0.4292, 0.3105, 0.1306], ["Sn", 0.68, 0.3256, 0.4345], ["Sn", 0.1366, 0.8922, 0.1479], ["O", 0.89, 0.406, 0.9639], ["O", 0.4378, 0.9375, 0.8694], ["O", 0.4417, 0.8227, 0.3956], ["Sn", 0.0133, 0.3874, 0.404], ["Sn", 0.0597, 0.6901, 0.9835], ["Sn", 0.4107, 0.0098, 0.0326], ["Sn", 0.5571, 0.222, 0.2257], ["O", 0.4168, 0.153, 0.9315], ["Sn", 0.3628, 0.6638, 0.0766], ["O", 0.6442, 0.602, 0.376], ["O", 0.2812, 0.4971, 0.0643], ["Al", 0.88, 0.9137, 0.757], ["Sn", 0.4739, 0.4866, 0.6525], ["Sn", 0.3834, 0.0723, 0.7688], ["O", 0.6114, 0.9703, 0.0303], ["O", 0.3108, 0.2062, 0.6792], ["O", 0.0358, 0.9001, 0.7545], ["O", 0.135, 0.3963, 0.5316], ["Al", 0.4343, 0.9498, 0.2981], ["O", 0.8236, 0.7659, 0.3785], ["O", 0.4535, 0.6013, 0.2044], ["O", 0.3124, 0.3995, 0.3344], ["Sn", 0.9153, 0.1232, 0.5421], ["O", 0.0744, 0.4137, 0.2477], ["Al", 0.1077, 0.6465, 0.5169], ["O", 0.2489, 0.5958, 0.4851], ["O", 0.9786, 0.2135, 0.3995], ["Al", 0.7213, 0.4419, 0.721], ["O", 0.9601, 0.2632, 0.6471], ["O", 0.0031, 0.569, 0.426], ["O", 0.6616, 0.7168, 0.1872], ["Sn", 0.6206, 0.8968, 0.8663], ["Sn", 0.2294, 0.6593, 0.758], ["Sn", 0.0824, 0.1644, 0.0734], ["Al", 0.6007, 0.8368, 0.1127], ["O", 0.2181, 0.0088, 0.7854], ["O", 0.9219, 0.6954, 0.8786], ["O", 0.2035, 0.7334, 0.0991], ["O", 0.8796, 0.4632, 0.7353], ["Sn", 0.6918, 0.152, 0.6956], ["O", 0.2112, 0.2012, 0.2074], ["O", 0.8234, 0.0303, 0.133], ["Sn", 0.8829, 0.127, 0.2619], ["Sn", 0.5103, 0.3132, 0.9774], ["O", 0.5713, 0.8188, 0.7226], ["O", 0.7924, 0.6164, 0.5733], ["O", 0.7016, 0.6092, 0.7644], ["O", 0.384, 0.0594, 0.3995], ["Sn", 0.1675, 0.9288, 0.6196], ["Al", 0.1357, 0.9213, 0.8813], ["O", 0.5743, 0.4467, 0.7969], ["O", 0.3132, 0.5144, 0.7229], ["O", 0.0394, 0.8736, 0.0007], ["O", 0.4579, 0.0786, 0.1882], ["O", 0.6446, 0.0886, 0.8454], ["Sn", 0.6233, 0.542, 0.2035], ["O", 0.3609, 0.9738, 0.6108], ["Al", 0.6772, 0.7199, 0.6395], ["O", 0.8364, 0.4128, 0.4334], ["Sn", 0.6307, 0.779, 0.3575], ["O", 0.2261, 0.2045, 0.4707], ["O", 0.5287, 0.2317, 0.4068], ["Sn", 0.2555, 0.3722, 0.1818], ["O", 0.0531, 0.7931, 0.5265], ["O", 0.6369, 0.4113, 0.5879], ["O", 0.8015, 0.9367, 0.8872], ["O", 0.9396, 0.2522, 0.1527], ["O", 0.0529, 0.0494, 0.2113], ["Sn", 0.447, 0.8153, 0.5721], ["O", 0.0781, 0.0834, 0.6127], ["O", 0.6308, 0.8192, 0.5249], ["Sn", 0.7657, 0.0883, 0.9868], ["O", 0.2072, 0.0194, 0.0172], ["Sn", 0.9761, 0.8639, 0.3896], ["O", 0.7254, 0.1996, 0.3017], ["O", 0.6453, 0.2229, 0.0553], ["O", 0.8152, 0.7937, 0.6921], ["O", 0.1188, 0.3229, 0.7983], ["O", 0.6032, 0.4803, 0.0293], ["Sn", 0.4039, 0.1898, 0.5197], ["Sn", 0.9018, 0.6358, 0.7225], ["Sn", 0.2094, 0.0867, 0.3388], ["Sn", 0.939, 0.4388, 0.1237], ["O", 0.9423, 0.157, 0.9311], ["Al", 0.2762, 0.4507, 0.4677], ["O", 0.6064, 0.3883, 0.2813], ["O", 0.1999, 0.7783, 0.8772], ["O", 0.0299, 0.8053, 0.2442], ["O", 0.1407, 0.5631, 0.8784], ["O", 0.8105, 0.513, 0.2261], ["O", 0.0135, 0.5865, 0.102], ["Sn", 0.1438, 0.2507, 0.6336], ["Sn", 0.9343, 0.3158, 0.8244], ["O", 0.8317, 0.037, 0.6722], ["O", 0.2756, 0.7776, 0.6389], ["Sn", 0.8244, 0.5913, 0.4037], ["O", 0.3912, 0.3761, 0.547], ["O", 0.4348, 0.8387, 0.0951]]}, "run_times": ["r²SCAN and HSE06 on the channel's crystal in our DFT code (8 atoms): 8 s on 16 vCPUs (Intel Xeon).", "melt, quench and vibrations of the glass with PET-MAD, 6 runs (116 atoms): 1,803 to 2,078 s each on 4 vCPUs (AMD EPYC).", "r²SCAN relaxation of the glass in our DFT code, 6 runs (116 atoms): 131 to 1,586 s each on 16 vCPUs (AMD EPYC, Intel Xeon).", "levels of the glass in our DFT code, once with HSE06 and twice with dielectric-dependent PBE0, 6 runs (116 atoms): 427 to 1,094 s each on 16 vCPUs (AMD EPYC, Intel Xeon).", "melt and quench of the insulator on the channel with PET-MAD, 10 runs (296 atoms): 557 to 1,936 s each on 16 vCPUs (AMD EPYC, Intel Xeon).", "r²SCAN relaxation of the stack in our DFT code, 10 runs (392 atoms): 195 to 640 s each on 16 vCPUs (AMD EPYC, Intel Xeon)."]}